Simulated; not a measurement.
{"formula": "Sr3Ca3TiS8", "space_group": "R-3m", "property": "phonon spectrum", "method": {"name": "harmonic phonons by finite displacements in r²SCAN+rVV10", "program": "The DFT code for the forces and phonopy 4.13 for the interpolation, with our own scripts for the force constants and sums", "known_error": "In our tests of r²SCAN on insulators without moments, the highest optical frequency at Γ, without any longitudinal shift, was typically 1.3% from the measured one (91 crystals) and the entropy at 298 K 1.2% (62), with nine in ten within about 6 and 4%, but one soft polar mode was 30% too low."}, "notes": ["The force constants are from frozen waves at 4 distinct wavevectors, on a superlattice that is at least 16 Å across.", "The LO–TO splitting is from Born charges and ε∞ found by perturbation theory with r²SCAN.", "The optical frequencies at Γ are without the shift of the longitudinal modes.", "The sums over the modes are given whether or not the crystal survives to each temperature, and leave out anharmonicity and thermal expansion.", "An instability between the calculated wavevectors could be missed, as could a weak one to a uniform strain.", "The Debye temperature is that of a Debye spectrum with the same mean frequency, and can lie far from the usual one, which rests on the sound waves.", "The dispersion's lines are in the reciprocal axes of the conventional cell, and run from Γ up to the wave that doubles the primitive cell. A point with * is interpolated, which is least sure for the lowest branches, and can make a real mode imaginary. At ζ = 0 the longitudinal modes have their shift for that direction.", "Wavevectors q are in the reciprocal axes of the conventional cell.", "The remaining notes are on the crystal's structure and ground state.", "The gap in r²SCAN+rVV10 is typically 20 to 30% too narrow, by our tests."], "structure": {"cell": {"a": 8.058, "c": 20.272}, "sites": [["Sr", "9d", 0.5, 0, 0.5], ["Ca", "9e", 0.5, 0, 0], ["Ti", "3a", 0, 0, 0], ["S", "6c", 0, 0, 0.2549], ["S", "18h", 0.1481, 0.8519, 0.0699]], "relaxed_in": "r²SCAN+rVV10", "starting_structure": "a calculated one from the Alexandria database"}, "values": {"has_imaginary_modes": false, "highest_frequency_cm-1": 346, "optical_frequencies_at_gamma_cm-1": [72, 89, 89, 108, 108, 116, 118, 118, 132, 133, 133, 145, 162, 162, 166, 183, 183, 189, 189, 211, 211, 211, 224, 224, 226, 226, 233, 233, 239, 245, 245, 250, 263, 263, 264, 264, 268, 276, 280, 280, 280, 287], "highest_longitudinal_frequency_at_gamma_cm-1": 346, "frequencies_at_zone_boundary_cm-1": {"q = (0, 1/2, 1)": [59, 63, 76, 79, 103, 104, 107, 112, 114, 128, 132, 134, 135, 152, 154, 164, 170, 175, 187, 188, 195, 207, 212, 214, 215, 217, 221, 223, 230, 233, 233, 234, 248, 250, 254, 255, 255, 265, 270, 271, 282, 282, 287, 293, 296], "q = (1/2, 0, 1/2)": [71, 74, 86, 90, 96, 100, 113, 117, 119, 121, 129, 129, 143, 149, 156, 158, 168, 170, 170, 178, 195, 196, 205, 208, 213, 216, 225, 227, 228, 229, 234, 238, 241, 247, 248, 251, 254, 259, 269, 270, 275, 279, 285, 321, 328], "q = (0, 0, 3/2)": [72, 82, 82, 84, 84, 121, 121, 122, 122, 123, 123, 130, 135, 138, 141, 163, 163, 163, 176, 176, 193, 194, 194, 214, 216, 216, 216, 216, 231, 231, 237, 241, 243, 243, 245, 259, 259, 264, 274, 274, 274, 274, 281, 306, 342]}, "dispersion_cm-1": {"(ζ, 0, 0)": {"ζ = 0": [0, 0, 0, 72, 89, 90, 108, 109, 116, 118, 118, 132, 133, 139, 145, 162, 165, 166, 183, 189, 189, 210, 211, 211, 211, 224, 224, 226, 226, 233, 233, 239, 245, 250, 262, 263, 263, 264, 268, 276, 280, 280, 280, 287, 340], "ζ = 3/4*": [63, 71, 78, 91, 97, 108, 111, 111, 117, 119, 123, 131, 138, 147, 154, 157, 162, 174, 174, 190, 194, 198, 200, 216, 218, 218, 221, 224, 226, 227, 236, 240, 244, 246, 249, 255, 257, 262, 262, 267, 276, 280, 296, 303, 328], "ζ = 3/2": [59, 63, 76, 79, 103, 104, 107, 112, 114, 128, 132, 134, 135, 152, 154, 164, 170, 175, 187, 188, 195, 207, 212, 214, 215, 217, 221, 223, 230, 233, 233, 234, 248, 250, 254, 255, 255, 265, 270, 271, 282, 282, 287, 293, 296]}, "(ζ, ζ, 0)": {"ζ = 0": [0, 0, 0, 72, 89, 90, 108, 109, 116, 118, 118, 132, 133, 139, 145, 162, 165, 166, 183, 189, 189, 210, 211, 211, 211, 224, 224, 226, 226, 233, 233, 239, 245, 250, 262, 263, 263, 264, 268, 276, 280, 280, 280, 287, 340], "ζ = 1/3*": [71, 76, 81, 89, 92, 104, 109, 116, 116, 123, 130, 131, 147, 148, 151, 160, 170, 172, 183, 192, 193, 199, 202, 213, 219, 220, 222, 224, 226, 226, 235, 238, 242, 248, 249, 253, 254, 262, 265, 272, 275, 281, 294, 303, 313], "ζ = 1/2": [59, 63, 76, 79, 103, 104, 107, 112, 114, 128, 132, 134, 135, 152, 154, 164, 170, 175, 187, 188, 195, 207, 212, 214, 215, 217, 221, 223, 230, 233, 233, 234, 248, 250, 254, 255, 255, 265, 270, 271, 282, 282, 287, 293, 296]}, "(0, 0, ζ)": {"ζ = 0": [0, 0, 0, 72, 89, 89, 108, 108, 117, 118, 118, 133, 133, 145, 148, 162, 162, 183, 183, 188, 189, 189, 211, 211, 211, 224, 224, 226, 233, 233, 235, 239, 245, 245, 250, 263, 263, 264, 264, 269, 280, 280, 280, 287, 346], "ζ = 3/4*": [46, 46, 71, 72, 99, 99, 107, 107, 118, 118, 128, 130, 130, 143, 150, 162, 162, 179, 180, 180, 192, 192, 209, 212, 212, 213, 226, 226, 229, 229, 235, 238, 245, 245, 247, 260, 260, 265, 265, 266, 281, 281, 282, 298, 344], "ζ = 3/2": [72, 82, 82, 84, 84, 121, 121, 122, 122, 123, 123, 130, 135, 138, 141, 163, 163, 163, 176, 176, 193, 194, 194, 214, 216, 216, 216, 216, 231, 231, 237, 241, 243, 243, 245, 259, 259, 264, 274, 274, 274, 274, 281, 306, 342]}}, "density_of_states": {"bin_width_cm-1": 20, "percent_of_modes": [0, 0, 1, 4, 5, 9, 8, 6, 7, 7, 9, 13, 12, 9, 5, 2, 1, 0]}, "mean_frequency_cm-1": 192, "mean_frequency_by_element_cm-1": {"Sr": 127, "Ca": 184, "Ti": 185, "S": 221}, "debye_temperature_of_the_mean_frequency_K": 369, "widest_gap_cm-1": 0, "zero_point_energy_meV_per_atom": 35.8, "vibrational_free_energy_meV_per_atom": {"50 K": 35, "100 K": 33, "200 K": 17, "298 K": -9, "600 K": -131, "1000 K": -352}, "vibrational_entropy_J_per_K_mol_atoms": {"50 K": 2.2, "100 K": 8.6, "200 K": 21.0, "298 K": 29.8, "600 K": 46.5, "1000 K": 59.1}, "isochoric_heat_capacity_J_per_K_mol_atoms": {"50 K": 5.1, "100 K": 13.9, "200 K": 21.0, "298 K": 23.1, "600 K": 24.5, "1000 K": 24.8}, "isochoric_specific_heat_at_298_K_J_per_g_K": 0.503, "mean_on_site_force_constant_N_per_m": {"Sr": 98, "Ca": 89, "Ti": 113, "S": 98}, "rms_displacement_along_one_axis_at_298_K_Å": {"Sr": 0.093, "Ca": 0.094, "Ti": 0.094, "S": 0.09}, "rms_displacement_along_one_axis_at_0_K_Å": {"Sr": 0.042, "Ca": 0.051, "Ti": 0.048, "S": 0.052}, "rms_displacement_by_axis_at_298_K_Å": {"Sr": {"c": 0.086, "perpendicular to c": 0.096}, "Ca": {"c": 0.097, "perpendicular to c": 0.092}, "Ti": {"c": 0.092, "perpendicular to c": 0.094}, "S": {"c": 0.089, "perpendicular to c": 0.09}}}, "ground_state": {"method": "r²SCAN+rVV10", "program": "dft", "energy_above_hull_meV_per_atom": 55, "magnetic_order": "none"}, "notes_on_the_results": {"notes": ["The zone's boundary is listed only where a wave doubles the cell. The softest mode there has 63% of its kinetic energy on Sr, 23% on S and 14% on Ca, and moves the atoms mostly perpendicular to c. Sr moves furthest.", "The spectrum has no gap wider than 6 cm⁻¹."]}, "run_times": {"this_property": ["r²SCAN+rVV10 single point (15 atoms, 4×4×4 k-mesh): 18 s on 4 vCPUs (AMD EPYC).", "r²SCAN+rVV10 single point, 49 runs: from 7 s (15 atoms, 4×4×4 k-mesh) to 31 s (30 atoms, 32 k-points) on 16 vCPUs (AMD EPYC), summing to 16 min.", "r²SCAN DFPT permittivity and Born charges with their ground state (15 atoms, 50 k-points, further k-points of its own for the field's response): 24 s on 16 vCPUs (AMD EPYC).", "phonopy, phonon spectrum and thermal properties from given force constants (15 atoms): 5 s on 4 vCPUs (Intel Xeon).", "phonopy, phonon density of states from given force constants (15 atoms): 3 s on 4 vCPUs (Intel Xeon).", "phonopy, phonon dispersion from given force constants (15 atoms): 2 s on 4 vCPUs (Intel Xeon).", "Together these used 4.5 vCPU-hours."]}}